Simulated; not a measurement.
{"formula": "Sr4Te3S", "space_group": "P2/c", "property": "surface energy and band edges", "of": {"face": "(0 1 0)", "termination": "2 Te, with 2 Sr at 0.09 Å beneath it as cut"}, "method": {"name": "r²SCAN+rVV10 on a slab, with HSE06 for the band edges that are marked so", "program": "dft", "known_error": "In our tests on ten faces, ionisation energies were on average 0.4 eV off in HSE06 and 0.8 in r²SCAN, and up to 1.1 and 1.7 too low (MgO), and seven faces' affinities 0.3 and 0.4 eV off on average, and up to 0.9 and 1.2; the surface energy is untested."}, "notes": ["The band edges are the crystal's own, and leave out the face's states in the gap.", "The cut breaks 13.4 Sr–Te (3.28 to 3.39 Å) bonds per nm², for the two new faces together.", "The slab is bare and stoichiometric. A learned potential (PET-OMat) chose its cut and starting positions, from which r²SCAN+rVV10 relaxed it, with its middle held. A reconstruction may have been missed.", "The remaining notes are on the crystal's structure and ground state.", "The gap in r²SCAN+rVV10 is typically 20 to 30% too narrow, by our tests.", "With spin–orbit coupling a gap in r²SCAN+rVV10 is usually too narrow, so it needn't be nearer the real one than the gap without."], "structure": {"cell": {"a": 7.985, "b": 9.22, "c": 7.958, "beta": 109.52}, "sites": [["Sr", "4g", 0.2563, 0.1359, 0.0113], ["Sr", "4g", 0.2687, 0.3846, 0.4962], ["Te", "2e", 0, 0.1262, 0.25], ["Te", "2e", 0, 0.6234, 0.25], ["Te", "2f", 0.5, 0.8734, 0.25], ["S", "2f", 0.5, 0.3792, 0.25]], "relaxed_in": "r²SCAN+rVV10", "starting_structure": "a calculated one from the Alexandria database", "slab": {"atoms": 48, "thickness_A": 27.7, "surface_cell": {"a": 7.96, "b": 7.98, "gamma": 109.5}}}, "values": {"surface_energy_J_per_m2": 0.74, "ionisation_energy_eV": 4.88, "electron_affinity_eV": 2.81, "ionisation_energy_hse06_eV": 5.09, "electron_affinity_hse06_eV": 2.63, "gap_at_face_eV": 1.57, "filled_surface_states_above_valence_top_eV": 0.5, "tensile_surface_stress_averaged_over_directions_N_per_m": 0.6, "outer_atoms_move_out_from_slab_middle_A": {"Te": 0.06}}, "ground_state": {"method": "r²SCAN+rVV10", "program": "dft", "energy_above_hull_meV_per_atom": 38, "magnetic_order": "none"}, "notes_on_the_results": {"notes": ["The values leave out spin–orbit coupling, which takes the crystal's gap from 2.07 to 1.84 eV, and can move both band edges.", "Another cut of this face gives 0.81 J/m²."]}, "run_times": {"this_property": ["The learned potential PET-OMat, first guess at the structure, which DFT may not use (16 atoms): 8 s on 4 vCPUs (Intel Xeon).", "The learned potential PET-OMat, screening and relaxations of candidate slabs, 3 runs (at most 128 atoms): from 49 s (1 face) to 4.5 min (16 faces) on 16 vCPUs (AMD EPYC), summing to 6.2 min.", "r²SCAN+rVV10 relaxation in a fixed cell, 8 runs (cell with vacuum): from 31 s (32 atoms, 9 k-points, 5 steps) to 1.8 min (96 atoms, 4 k-points, 5 steps) on 16 vCPUs (Intel Xeon), summing to 7.9 min.", "r²SCAN+rVV10 single point, 10 runs (cell with vacuum): from 18 s (32 atoms, 4 k-points) to 3.2 min (96 atoms, 4 k-points) on 16 vCPUs (Intel Xeon), summing to 9.9 min.", "r²SCAN+rVV10 single point, 5 runs: from 23 s (16 atoms, 3×3×3 k-mesh) to 1.7 min (32 atoms, 4 k-points, cell with vacuum) on 4 vCPUs (Intel Xeon), summing to 4.8 min.", "r²SCAN+rVV10 single point with band energies, 4 runs (cell with vacuum): from 83 s (48 atoms, 9 k-points, bands at 20 k-points) to 6.8 min (96 atoms, 4 k-points, bands at 14 k-points) on 16 vCPUs (Intel Xeon), summing to 12 min.", "r²SCAN+rVV10 single point with band energies (16 atoms, 20 k-points, bands at 1 k-point): 24 s on 4 vCPUs (Intel Xeon).", "HSE06 single point with band energies (16 atoms, 20 k-points, bands at 2 k-points): 62 s on 32 vCPUs (Intel Xeon).", "HSE06 single point, 4 runs (cell with vacuum): from 80 s (32 atoms, 4 k-points) to 1.7 min (64 atoms, 1 k-point) on 16 vCPUs (Intel Xeon), summing to 6.0 min.", "Together these used 12 vCPU-hours.", "These runs were for 4 cuts of its faces together."]}}